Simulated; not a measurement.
{"formula": "PaHCl2", "space_group": "R3m", "property": "magnetic ground state among collinear orders", "method": {"name": "r²SCAN+rVV10", "program": "dft", "known_error": "On compounds of Ce, Yb and the actinides in our tests, it told rightly whether a magnet has a net moment or is an antiferromagnet in 29 of 41, and gave moments to 30 of 43 that have no magnetic order. Its competing phases and elements may have used any of our builds. Put on one zero, their energies agreed within 0.13 meV per atom in nine of ten, but about one magnetic run in fifty ended in another state."}, "notes": ["The moments are spins alone, and a site's is that within a sphere whose radius is about 0.4 of its atom's shortest bond.", "The values with spin–orbit coupling rest on a further run, with no atom moved and the spins started along c. All the others leave it out.", "The polarisation is averaged over about 0.1 eV.", "Few compounds of Pa have been made, so a missing competing phase is likelier than usual.", "A partly filled 5f shell has several states in r²SCAN, and a calculation can end in one that is up to 0.1 eV per atom above the lowest, with another gap and another ranking of the magnetic orders. In our tests, r²SCAN's volumes for metals with moments on uranium, plutonium or americium ran from 6% too small to 15% too large.", "Without a U, r²SCAN+rVV10 can turn an insulating oxide or halide with moments into a metal.", "r²SCAN+rVV10 can give a metal moments that are too large, or that the real one lacks, and can choose the wrong order."], "caution": "Some of these results are doubtful; see the notes after them.", "structure": {"cell": {"a": 3.798, "c": 19.988}, "sites": [["Pa", "3a", 0, 0, 0], ["H", "3a", 0, 0, 0.3334], ["Cl", "3a", 0, 0, 0.5727], ["Cl", "3a", 0, 0, 0.7606]], "relaxed_in": "r²SCAN+rVV10", "starting_structure": "a calculated one from the Alexandria database"}, "values": {"magnetic_order": "ferromagnetic", "kind_of_order_is_decided_in_this_method": false, "net_moment_μB_per_formula_unit": 2.0, "magnetisation_T": 0.28, "site_moments_μB": {"Pa": 1.16, "H": 0.04}, "spin_polarisation_at_fermi_level_percent": 100, "whole_band_gap_of_the_insulating_spin_eV": 5.13, "with_spin_orbit": {"sizes_of_spin_moments_μB": {"Pa": 1.08}, "net_spin_moment_μB_per_formula_unit": 1.94}, "without_it_on_the_same_k_points": {"sizes_of_spin_moments_μB": {"Pa": 1.16}, "net_spin_moment_μB_per_formula_unit": 2.0}, "list_of_orders": [{"order": "parallel spins", "energy_meV_per_magnetic_atom": 0}, {"order": "spins opposed in none of the Pa–Pa pairs at 3.80 Å, none at 6.58 Å and all at 7.01 Å", "energy_meV_per_magnetic_atom": 0.7}, {"order": "spins opposed in 1/3 of the Pa–Pa pairs at 3.80 Å, 2/3 at 6.58 Å and 1/6 at 7.01 Å", "energy_meV_per_magnetic_atom": 109}, {"order": "spins opposed in 2/3 of the Pa–Pa pairs at 3.80 Å, 2/3 at 6.58 Å and 1/3 at 7.01 Å", "energy_meV_per_magnetic_atom": 183}]}, "ground_state": {"method": "r²SCAN+rVV10", "program": "dft", "energy_above_hull_meV_per_atom": 0}, "notes_on_the_results": {"notes": ["By their coarse meshes of k-points, the list's energies can be several meV off.", "The crystal's relaxation began in space group Cm with 4 atoms in the primitive cell, and ended within 0.03 Å of the higher symmetry of space group R3m.", "The moments on protactinium are the spins alone, without the orbital moment, which opposes the spin and is usually as large or larger. The real moments on protactinium, and their order, may be quite different, and in many such metals they vanish.", "The magnetic order is undecided, since the lowest states are too close to rank with confidence. One of them has opposed spins and no net moment, and the values are for another.", "This is the lowest state found from 12 collinear starts. The list's distances and energies, per Pa, are from rougher runs with fewer k-points, on the structure relaxed from parallel spins. With the two compared states relaxed and with the full k-points, the best other state lies 0.7 meV per Pa higher. The list leaves out further states, from +183 up.", "It is a half-metal, with its gap in the minority spin. DFT can miss strong correlation in the 5f bands of protactinium, so the real states at the Fermi level may be quite different."]}}